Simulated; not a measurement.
{"formula": "PrPt2", "space_group": "Fd-3m", "property": "a structure, formation energy and energy above competing phases from up to four learned potentials", "method": {"name": "a look by learned potentials, starting from the crystal as relaxed in r²SCAN", "program": "UPET 0.3.1; MACE 0.3.16; ASE 3.30", "run_in": "the learned potential PET-OMat", "as_run": ["Learned potentials relaxed the crystal again, with its symmetry kept, so the structure and all values here come from their relaxations and not from DFT's. They give no moments and no gap. This is PET-OMat's structure."], "in_general": "Up to four learned potentials, and not DFT, relax the crystal, its elements and its likeliest competing phases: PET-MAD 1.6 and PET-OMATPES, which learned r²SCAN, and PET-OMat and MACE-MPA-0, which learned PBE. The first that suits it gives the values. None has dispersion or tells magnetic orders apart. For nine in ten dense, nonmagnetic crystals, volume was within 1% of r²SCAN's, and energy above competing phases within 25 meV per atom. ASE relaxes each structure, and our own scripts compare their energies. A gas is taken as a solid, with a fixed correction to r²SCAN's gas in the potentials that learned that functional.", "caveats": ["PET-OMat learned PBE, so this tool's usual accuracy against r²SCAN doesn't hold here. In our tests its volumes were typically 2% larger than r²SCAN's, and its formation energies up to 0.3 eV per atom higher, though most of that cancelled in the energy above competing phases.", "Our PAW files hold the 4f electrons of Pr in the core, as those of a trivalent ion, so its 4f moments and levels are left out unless a method treats that shell by name."]}, "notes": ["potential | learned from | space group | volume (Å³ per atom) | formation energy (eV per atom) | height above the lowest mixture (meV per atom)", "PET-MAD is left out, since it didn't learn Pr soundly. PET-OMATPES is left out, since it learned Pr with 4f in the valence, where our DFT holds it in the core.", "PET-OMat learned PBE, so this tool's usual accuracy against r²SCAN doesn't hold here. In our tests its volumes were typically 2% larger than r²SCAN's, and its formation energies up to 0.3 eV per atom higher, though most of that cancelled in the energy above competing phases.", "Fixed settings of the potentials' relaxations of a crystal and its competing phases, unless a run says otherwise: BFGS moves the atoms and the cell together, in steps of up to 0.15 Å, until the forces are under 0.003 eV/Å or ten energies in a row lie within 0.04 meV per atom. It stops after 300 steps, or fewer in a cell of over 20 atoms, and has then settled only if its energy moved by under 2 meV per atom in the last fifth of those steps."], "structure": {"origin_choice": 2, "cell": {"a": 7.79}, "sites": [["Pr", "8a", 0.125, 0.125, 0.125], ["Pt", "16d", 0.5, 0.5, 0.5]], "relaxed_in": "r²SCAN", "starting_structure": "a measured one from the Crystallography Open Database"}, "values": {"volume_in_a_learned_potential_at_its_own_relaxed_structure_in_Å³_per_atom": 19.99, "formation_energy_in_a_learned_potential_at_its_own_relaxed_structures_in_eV_per_atom": -1.028, "energy_above_competing_phases_in_a_learned_potential_at_its_own_relaxed_structures_in_meV_per_atom": -52}, "notes_on_the_results": {"notes": ["Learned potentials relaxed the crystal again, with its symmetry kept, so the structure and all values here come from their relaxations and not from DFT's. They give no moments and no gap. This is PET-OMat's structure.", "Relaxed PrPt₂: space group Fd-3m, 6 atoms in the primitive cell, 19.99 Å³ per atom, 14.71 g/cm³", "{\"group\": \"Fd-3m\", \"origin\": 2, \"cell\": {\"a\": 7.828}, \"sites\": [[\"Pr\", \"8a\", 0.125, 0.125, 0.125], [\"Pt\", \"16d\", 0.5, 0.5, 0.5]]}", "Neighbours: Pr has 12 Pt at 3.25 Å and 4 Pr at 3.39 Å. Pt has 6 Pt at 2.77 Å and 6 Pr at 3.25 Å [icosahedron].", "PET-OMat | PBE | Fd-3m | 19.99 | −1.028 | −52", "MACE-MPA-0 | PBE | Fd-3m | 20.06 | −1.038 | −55", "Each potential's energies are on its own scale. It relaxed the elements too, and the listed phases that were likeliest to compete: 8 compounds of other formulas. In PET-OMat the energy above these competing phases is −52 meV per atom, which is the height above the mixture.", "In each potential, the lowest mixture is 53% PrPt₃ (structure by analogy, space group R-3m) and 47% Pr₃Pt₄ (from the Materials Project, space group R-3), by atoms.", "Relaxing the crystal took 2 steps in PET-OMat and 3 steps in MACE-MPA-0."]}, "run_times": {"this_calculation": ["The learned potentials MACE-MPA-0 and PET-OMat, relaxation in each, 12 runs: from 8 s (6 atoms) to 17 s (36 atoms) on 4 vCPUs (AMD EPYC), summing to 2.5 min.", "The learned potentials MACE-MPA-0, PET-MAD, PET-OMat and PET-OMATPES, relaxation in each (1 atom): 28 s on 4 vCPUs (AMD EPYC).", "Together these used 12 vCPU-minutes."]}}